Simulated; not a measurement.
{"formula": "Sr4Y2Cu4Fe2O15", "space_group": "Fmmm", "property": "Bader charges", "method": {"name": "r²SCAN+U (U = 3 eV on Cu and 2.5 eV on Fe), with Bader's analysis of the density", "program": "our DFT code", "known_error": "In our tests on over 100 crystals, our DFT code's and VASP's mean charges of an element differed by 0.01 e in the median, and by about 0.3 e at most, in perchlorates, where our DFT code's match a calculation with all the electrons."}, "notes": ["Sites are numbered by element in the order of the structure's list, and are given only where an element's atoms differ by 0.05 e or more.", "A Bader charge is not an oxidation state: in a salt it's usually smaller, and in an alloy it also counts how the atoms share the space.", "Our own script averages the atoms' charges, and gives any maximum of the density on a bond between two like atoms of a non-metal or metalloid to those atoms.", "The remaining notes are on the crystal's structure and ground state.", "In our tests on ten oxides and oxychlorides of divalent Cu, the gap in r²SCAN with a U missed measured ones by 0.4 eV on average, and was from 1.0 too narrow to 0.4 too wide.", "r²SCAN+U can choose the wrong magnetic order, or give one to a crystal that really has none.", "Where Cu is beyond divalent, the gap and the moments can be false: r²SCAN with a U gave both to LaCuO₃, whose films are paramagnetic metals (Wang et al., arXiv:2504.07369, 2025)."], "structure": {"cell": {"a": 7.678, "b": 7.689, "c": 22.351}, "sites": [["Sr", "16m", 0, 0.2422, 0.0925], ["Y", "8c", 0, 0.25, 0.25], ["Cu", "16n", 0.2479, 0, 0.3232], ["Fe", "8g", 0.2421, 0, 0], ["O", "4a", 0, 0, 0], ["O", "8e", 0.25, 0.25, 0], ["O", "8i", 0, 0, 0.18], ["O", "8i", 0, 0, 0.309], ["O", "16j", 0.25, 0.25, 0.1857], ["O", "16n", 0.2143, 0, 0.4206]], "relaxed_in": "r²SCAN+U (U = 3 eV on Cu and 2.5 eV on Fe)", "starting_structure": "a calculated one from the Materials Project"}, "values": {"mean_charges_e": {"Sr": 1.63, "Y": 2.24, "Cu": 1.13, "Fe": 1.84, "O": -1.28}, "charges_of_unlike_sites_e": {"O1": -1.24, "O2": -1.24, "O3": -1.32, "O4": -1.31, "O5": -1.32, "O6": -1.24}, "mean_basin_volumes_Å3": {"Sr": 16.2, "Y": 11.8, "Cu": 9.3, "Fe": 8.3, "O": 12.5}}, "ground_state": {"method": "r²SCAN+U", "program": "our DFT code", "energy_above_hull_meV_per_atom": 36, "magnetic_order": "antiferromagnetic"}, "run_times": {"this_property": ["Our DFT code, r²SCAN+U single point with Bader charges (27 atoms, 128 k-points, spin-polarised): 85 s on 16 vCPUs (AMD EPYC)."]}}